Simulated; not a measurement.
{"material": "amorphous Ta₀.₆Sc₀.₄O₂.₁ on monolayer MoS₂", "family": "amorphous insulators on monolayer channels", "design": {"channel": "MoS2", "host": "Ta", "guest": "Sc", "share": 0.4, "nitrogen": 0}, "what": "one periodic stack of amorphous Ta₀.₆Sc₀.₄O₂.₁ and monolayer MoS₂, with two interfaces", "formula": "Mo12Sc14Ta22H8O80S24", "method": "A stack is periodic, with one perfect trigonal prismatic sheet of 12 formula units between the two faces of a film of the insulator. The film was melted and quenched alone by the learned potential PET-MAD, with every mass set to 25 u, and four hydrogens on each face, which extra anions balance (two H₂O in an oxide). Restraints kept it within 21 Å, the anions apart, and each hydrogen on an anion near its face. That potential, with D3's dispersion, laid the sheet on the film and set the stack's height. Then r²SCAN+rVV10 relaxed its atoms for up to about eight steps at Γ, and r²SCAN at one other k-point lined up the sheet and the film's middle by the potentials at their atoms. The insulator's edges are medians over 6 cells of the glass alone, which PET-MAD quenched and r²SCAN relaxed. They are from PBE0 with 1/ε∞ of exact exchange, in one snapshot of PET-MAD's zero-point and 300 K vibrations. The sheet is cut from the 2H crystal, as r²SCAN+rVV10 relaxes that. Its edges are the free sheet's in HSE06, each moved as spin–orbit coupling moves r²SCAN's. The code is our DFT code, but for the crystal, the spin–orbit shifts and the glass's ε∞, which are VASP's.", "check_against_measurements": {"summary": "This method failed its check, against 20 barriers for holes by photoemission on MoS₂ and WS₂ of one or more layers. A change of insulator was 1.31 eV off (root mean square), where 0.5 was allowed and predicting no change gives 1.28. The values were 1.0 eV off, and the worst, one each of TiO₂ and ZnO, 2.5 eV. Three changes of channel on silica were 0.95 eV off, against 0.57. Six conduction edges by internal photoemission were from 0.4 eV too low to 1.4 eV too high. These figures are from before hydrogen was tethered to the anions in the melt. The channel's gap, which the barrier for electrons subtracts, is unchecked, as are the density, the permittivity and the bonds.", "properties": {}}, "caveats": ["The barriers rest on the dipoles of the film's faces, which the potential and the assumed amount of hydrogen set, and the standard errors leave that out. The potential feels no long-range field, and nothing keeps a film unpolarised. So a stack's barriers are for the film's middle, between faces whose own can differ by 2 eV. An insulator that is grown on a sheet may meet it quite differently, and its screening of the sheet's gap isn't included.", "A stack has a gap if r²SCAN gives it over 0.3 eV at its one k-point. The others are averaged in, and the mean is unsound if they are the majority.", "By our own rule, a cell is partly crystallised if its cations' strongest Bragg peak is over half a perfect crystal's. Glassy ones have 0.15 to 0.4 of it, and some lie between.", "The hybrid's gaps of these glasses can miss those of real films by about 2 eV either way. Silica's is 9.9 eV against a measured 8.9 (Afanas'ev and Stesmans, 2000).", "The quick quench leaves defects in some films, such as molecules of water, or silicon with under four anions."], "this_stack": {"electron_barrier_ev": 1.377, "hole_barrier_ev": 2.421, "r2scan_gap_at_one_k_point_ev": 2.115}, "mean_of_all_stacks": {"electron_barrier_ev": 1.823, "hole_barrier_ev": 1.975, "percent_with_a_gap": 100.0}, "partly_crystallised": false, "strongest_bragg_peak_of_the_cations": 0.357, "closest_pair_across_without_hydrogen": {"atoms": "S–O", "angstrom": 2.88}, "hydrogens_on_no_anion": 0, "oxygens_with_two_or_more_hydrogens": 0, "quench_ps": 15.0, "structure_from_learned_potential": {"lattice_angstrom": [[11.0, 0.0, 0.0], [-5.5, 9.526, 0.0], [0.0, 0.0, 24.098]], "sites_fractional": [["Mo", 0.1604, 0.641, 0.0584], ["S", 0.8288, 0.3098, 0.9941], ["S", 0.8286, 0.309, 0.1223], ["Mo", 0.3274, 0.9775, 0.0578], ["S", 0.9943, 0.6429, 0.9942], ["S", 0.9954, 0.6436, 0.123], ["Mo", 0.1616, 0.1424, 0.0589], ["S", 0.8276, 0.8091, 0.9945], ["S", 0.8304, 0.8117, 0.1236], ["Mo", 0.3279, 0.475, 0.0606], ["S", 0.9957, 0.1426, 0.9939], ["S", 0.9945, 0.1424, 0.1229], ["Mo", 0.496, 0.8089, 0.0587], ["S", 0.1638, 0.4753, 0.9946], ["S", 0.1604, 0.4761, 0.124], ["Mo", 0.4943, 0.3089, 0.0594], ["S", 0.1612, 0.9768, 0.9936], ["S", 0.1619, 0.9762, 0.123], ["Mo", 0.6622, 0.6431, 0.06], ["S", 0.3289, 0.3107, 0.9954], ["S", 0.3275, 0.308, 0.1245], ["Mo", 0.8289, 0.9764, 0.0585], ["S", 0.4943, 0.639, 0.9963], ["S", 0.4953, 0.644, 0.1247], ["Mo", 0.6609, 0.1421, 0.0584], ["S", 0.3285, 0.8089, 0.9941], ["S", 0.3276, 0.8106, 0.1208], ["Mo", 0.8284, 0.4764, 0.0588], ["S", 0.4951, 0.1438, 0.9939], ["S", 0.4936, 0.1412, 0.1231], ["Mo", 0.9957, 0.8105, 0.0585], ["S", 0.6611, 0.4766, 0.9949], ["S", 0.6622, 0.476, 0.124], ["Mo", 0.9962, 0.3091, 0.0585], ["S", 0.6619, 0.9757, 0.994], ["S", 0.6622, 0.9768, 0.123], ["O", 0.0779, 0.4923, 0.772], ["Sc", 0.0925, 0.0851, 0.7365], ["O", 0.3612, 0.7084, 0.5708], ["O", 0.1787, 0.5981, 0.4573], ["O", 0.686, 0.1017, 0.5922], ["Ta", 0.3405, 0.3292, 0.8176], ["O", 0.9545, 0.8789, 0.7405], ["Ta", 0.6048, 0.0448, 0.7515], ["O", 0.0478, 0.6451, 0.5472], ["O", 0.3291, 0.7777, 0.2454], ["Sc", 0.833, 0.1852, 0.4044], ["O", 0.4046, 0.5633, 0.27], ["O", 0.3619, 0.7023, 0.7963], ["Ta", 0.323, 0.524, 0.6046], ["Ta", 0.066, 0.1311, 0.3211], ["Sc", 0.5598, 0.7221, 0.409], ["O", 0.8945, 0.1013, 0.3439], ["Sc", 0.6565, 0.6737, 0.5354], ["O", 0.9732, 0.1719, 0.7428], ["Ta", 0.6135, 0.2608, 0.3089], ["Ta", 0.0815, 0.3628, 0.7245], ["O", 0.6409, 0.9327, 0.8008], ["Ta", 0.3506, 0.7304, 0.4919], ["Ta", 0.9688, 0.506, 0.3087], ["O", 0.9595, 0.3701, 0.3643], ["Sc", 0.9267, 0.8836, 0.451], ["O", 0.2699, 0.2591, 0.4742], ["O", 0.4101, 0.1028, 0.4271], ["O", 0.5682, 0.236, 0.6482], ["O", 0.3754, 0.9198, 0.6341], ["O", 0.6107, 0.3869, 0.4392], ["Ta", 0.1262, 0.8605, 0.5461], ["O", 0.9455, 0.1221, 0.555], ["O", 0.4925, 0.42, 0.6787], ["O", 0.7217, 0.5126, 0.5416], ["O", 0.0056, 0.696, 0.2956], ["O", 0.5115, 0.7568, 0.8908], ["O", 0.2435, 0.0872, 0.6803], ["O", 0.2878, 0.8645, 0.5121], ["Sc", 0.7473, 0.5693, 0.3999], ["O", 0.135, 0.968, 0.478], ["Ta", 0.6803, 0.3465, 0.5004], ["O", 0.4719, 0.686, 0.655], ["O", 0.5134, 0.8314, 0.3411], ["O", 0.8533, 0.3641, 0.5606], ["O", 0.0848, 0.816, 0.6274], ["Ta", 0.3679, 0.0776, 0.8228], ["O", 0.7212, 0.2356, 0.7268], ["O", 0.1508, 0.6136, 0.8795], ["O", 0.4601, 0.0594, 0.2989], ["O", 0.2007, 0.307, 0.8695], ["O", 0.9519, 0.4237, 0.2442], ["O", 0.5717, 0.1171, 0.8325], ["O", 0.6092, 0.5977, 0.3596], ["Sc", 0.1337, 0.268, 0.5289], ["Ta", 0.2413, 0.911, 0.6798], ["Sc", 0.3919, 0.235, 0.6193], ["O", 0.74, 0.7443, 0.8366], ["O", 0.4951, 0.2362, 0.5357], ["O", 0.2037, 0.3022, 0.3544], ["O", 0.1681, 0.5832, 0.3299], ["O", 0.2745, 0.8851, 0.84], ["O", 0.8067, 0.462, 0.6523], ["O", 0.4845, 0.8658, 0.4439], ["O", 0.9453, 0.7381, 0.3995], ["Ta", 0.597, 0.6181, 0.6739], ["O", 0.2491, 0.8669, 0.3635], ["Ta", 0.3601, 0.6853, 0.3035], ["Sc", 0.1558, 0.444, 0.3956], ["O", 0.4188, 0.0147, 0.7438], ["Ta", 0.7698, 0.0567, 0.5259], ["O", 0.623, 0.9625, 0.6894], ["Ta", 0.7675, 0.2751, 0.6393], ["Ta", 0.007, 0.4738, 0.5093], ["O", 0.2685, 0.3214, 0.5939], ["O", 0.4637, 0.5197, 0.823], ["Ta", 0.0846, 0.8562, 0.3432], ["O", 0.4642, 0.641, 0.4856], ["O", 0.773, 0.4468, 0.3332], ["Sc", 0.4216, 0.4504, 0.3313], ["O", 0.2505, 0.0588, 0.5681], ["Ta", 0.187, 0.6903, 0.8068], ["O", 0.0433, 0.9948, 0.3835], ["O", 0.93, 0.8, 0.5345], ["O", 0.0255, 0.3235, 0.4652], ["O", 0.7527, 0.7021, 0.6259], ["O", 0.6782, 0.275, 0.2364], ["Ta", 0.5578, 0.732, 0.8168], ["Sc", 0.5307, 0.8806, 0.618], ["O", 0.2231, 0.4786, 0.671], ["O", 0.503, 0.5437, 0.5863], ["Sc", 0.618, 0.3594, 0.7206], ["O", 0.6576, 0.8686, 0.5515], ["Ta", 0.3259, 0.1302, 0.4868], ["O", 0.4788, 0.311, 0.3113], ["O", 0.658, 0.1629, 0.3658], ["O", 0.1179, 0.9977, 0.2881], ["O", 0.7233, 0.716, 0.4538], ["O", 0.2073, 0.0849, 0.7972], ["O", 0.872, 0.4681, 0.4597], ["O", 0.379, 0.2069, 0.8755], ["O", 0.8188, 0.01, 0.4546], ["O", 0.9463, 0.3147, 0.6634], ["Sc", 0.8756, 0.6235, 0.6009], ["O", 0.0655, 0.2063, 0.2496], ["Ta", 0.853, 0.7202, 0.7829], ["O", 0.4708, 0.2745, 0.779], ["O", 0.234, 0.3237, 0.753], ["O", 0.7357, 0.5697, 0.7352], ["O", 0.9822, 0.6814, 0.8136], ["O", 0.1587, 0.4574, 0.5537], ["O", 0.3649, 0.575, 0.3787], ["O", 0.7176, 0.1807, 0.4825], ["O", 0.1769, 0.7713, 0.7331], ["Sc", 0.4603, 0.9797, 0.3797], ["O", 0.6157, 0.7145, 0.7405], ["H", 0.3742, 0.0347, 0.2796], ["H", 0.3214, 0.792, 0.2061], ["H", 0.0232, 0.2623, 0.24], ["H", 0.7795, 0.3232, 0.2274], ["H", 0.5941, 0.0723, 0.8621], ["H", 0.0781, 0.6069, 0.9037], ["H", 0.4178, 0.7308, 0.9026], ["H", 0.1709, 0.2473, 0.9017]]}, "structure_after_r2scan": {"lattice_angstrom": [[11.0, 0.0, 0.0], [-5.5, 9.526, 0.0], [0.0, 0.0, 24.098]], "sites_fractional": [["Mo", 0.1551, 0.6202, 0.0582], ["S", 0.8231, 0.2884, 0.9937], ["S", 0.8228, 0.2874, 0.1228], ["Mo", 0.3229, 0.9563, 0.0576], ["S", 0.9884, 0.621, 0.9938], ["S", 0.9897, 0.6222, 0.1232], ["Mo", 0.1565, 0.1218, 0.0588], ["S", 0.8221, 0.7877, 0.9937], ["S", 0.8243, 0.7895, 0.1235], ["Mo", 0.3227, 0.4548, 0.0601], ["S", 0.9904, 0.1222, 0.9936], ["S", 0.989, 0.121, 0.1231], ["Mo", 0.4909, 0.7881, 0.0583], ["S", 0.1574, 0.4542, 0.9941], ["S", 0.1551, 0.4552, 0.1242], ["Mo", 0.4898, 0.2885, 0.059], ["S", 0.1561, 0.9562, 0.9931], ["S", 0.1568, 0.955, 0.1233], ["Mo", 0.6567, 0.6214, 0.0593], ["S", 0.3235, 0.2899, 0.9949], ["S", 0.3228, 0.2874, 0.1245], ["Mo", 0.8229, 0.9551, 0.0583], ["S", 0.4891, 0.6183, 0.9952], ["S", 0.4907, 0.6228, 0.1243], ["Mo", 0.6559, 0.1212, 0.0585], ["S", 0.3232, 0.7878, 0.9935], ["S", 0.3226, 0.7887, 0.1211], ["Mo", 0.8225, 0.4548, 0.0587], ["S", 0.4903, 0.1231, 0.9933], ["S", 0.4888, 0.1206, 0.1233], ["Mo", 0.9901, 0.7891, 0.0583], ["S", 0.6558, 0.455, 0.994], ["S", 0.6566, 0.4549, 0.124], ["Mo", 0.9901, 0.2884, 0.0586], ["S", 0.6566, 0.9553, 0.9936], ["S", 0.6566, 0.9551, 0.1234], ["O", 0.0794, 0.4975, 0.7725], ["Sc", 0.0923, 0.0906, 0.7356], ["O", 0.3639, 0.7162, 0.5709], ["O", 0.1797, 0.6045, 0.4574], ["O", 0.6866, 0.1075, 0.5915], ["Ta", 0.342, 0.3341, 0.8163], ["O", 0.9585, 0.8829, 0.7394], ["Ta", 0.6065, 0.05, 0.7521], ["O", 0.0484, 0.6506, 0.5475], ["O", 0.3312, 0.7932, 0.2474], ["Sc", 0.8361, 0.1941, 0.4046], ["O", 0.4079, 0.576, 0.2698], ["O", 0.3643, 0.7093, 0.7969], ["Ta", 0.3242, 0.5304, 0.605], ["Ta", 0.0702, 0.1397, 0.3209], ["Sc", 0.5616, 0.7293, 0.41], ["O", 0.8995, 0.1107, 0.3442], ["Sc", 0.6608, 0.6804, 0.5355], ["O", 0.9726, 0.1774, 0.7443], ["Ta", 0.6136, 0.2679, 0.3093], ["Ta", 0.0824, 0.3679, 0.7252], ["O", 0.643, 0.9378, 0.8009], ["Ta", 0.3514, 0.7361, 0.4923], ["Ta", 0.97, 0.5131, 0.3084], ["O", 0.9609, 0.3803, 0.3654], ["Sc", 0.9291, 0.8911, 0.4508], ["O", 0.2732, 0.2673, 0.4748], ["O", 0.4126, 0.1086, 0.4287], ["O", 0.568, 0.2396, 0.6489], ["O", 0.3761, 0.9248, 0.6347], ["O", 0.6128, 0.3937, 0.4398], ["Ta", 0.1261, 0.8659, 0.5465], ["O", 0.9466, 0.1281, 0.5549], ["O", 0.4953, 0.4254, 0.6781], ["O", 0.7239, 0.5187, 0.5419], ["O", 0.0078, 0.7037, 0.2961], ["O", 0.5157, 0.7597, 0.8913], ["O", 0.2454, 0.0928, 0.6803], ["O", 0.2868, 0.8699, 0.5116], ["Sc", 0.7492, 0.5759, 0.4], ["O", 0.1356, 0.9763, 0.4791], ["Ta", 0.6814, 0.3521, 0.5009], ["O", 0.472, 0.6916, 0.6554], ["O", 0.5161, 0.84, 0.3427], ["O", 0.8545, 0.3694, 0.5607], ["O", 0.0863, 0.8229, 0.6276], ["Ta", 0.3678, 0.0815, 0.8224], ["O", 0.7225, 0.2414, 0.727], ["O", 0.1527, 0.6167, 0.8795], ["O", 0.4634, 0.0659, 0.3], ["O", 0.1972, 0.3063, 0.8665], ["O", 0.9511, 0.4279, 0.2445], ["O", 0.5742, 0.126, 0.8312], ["O", 0.6098, 0.6044, 0.3604], ["Sc", 0.1354, 0.2748, 0.5287], ["Ta", 0.2425, 0.9157, 0.6807], ["Sc", 0.3918, 0.2385, 0.6204], ["O", 0.7421, 0.7499, 0.8354], ["O", 0.4972, 0.2431, 0.5364], ["O", 0.2062, 0.3111, 0.3543], ["O", 0.1697, 0.589, 0.3291], ["O", 0.2745, 0.8893, 0.8399], ["O", 0.8067, 0.4652, 0.6527], ["O", 0.4877, 0.8737, 0.4458], ["O", 0.9467, 0.7466, 0.3993], ["Ta", 0.5993, 0.6235, 0.6732], ["O", 0.2524, 0.8725, 0.3639], ["Ta", 0.3629, 0.6961, 0.3041], ["Sc", 0.1581, 0.4529, 0.3954], ["O", 0.4198, 0.0196, 0.7438], ["Ta", 0.7711, 0.0623, 0.5255], ["O", 0.6255, 0.9706, 0.6892], ["Ta", 0.7673, 0.278, 0.64], ["Ta", 0.0077, 0.4793, 0.5094], ["O", 0.2715, 0.329, 0.5938], ["O", 0.4629, 0.5243, 0.8224], ["Ta", 0.0886, 0.8642, 0.3433], ["O", 0.464, 0.6451, 0.4856], ["O", 0.7741, 0.4541, 0.3328], ["Sc", 0.4236, 0.4595, 0.3306], ["O", 0.2528, 0.0646, 0.5684], ["Ta", 0.1885, 0.695, 0.8073], ["O", 0.0483, 0.0037, 0.3838], ["O", 0.9297, 0.8039, 0.5342], ["O", 0.0271, 0.3295, 0.4652], ["O", 0.7569, 0.7094, 0.626], ["O", 0.6761, 0.2828, 0.2364], ["Ta", 0.5592, 0.7372, 0.817], ["Sc", 0.5325, 0.8861, 0.6181], ["O", 0.2214, 0.4853, 0.6706], ["O", 0.5069, 0.5532, 0.5874], ["Sc", 0.6208, 0.3657, 0.7206], ["O", 0.6602, 0.8742, 0.5517], ["Ta", 0.3273, 0.1371, 0.4878], ["O", 0.4789, 0.3178, 0.3125], ["O", 0.6603, 0.1723, 0.3667], ["O", 0.1217, 0.0054, 0.2884], ["O", 0.7254, 0.7227, 0.454], ["O", 0.2081, 0.0878, 0.7959], ["O", 0.8742, 0.4756, 0.4599], ["O", 0.3803, 0.2132, 0.8741], ["O", 0.8191, 0.0152, 0.4543], ["O", 0.946, 0.3172, 0.6637], ["Sc", 0.8777, 0.6272, 0.6015], ["O", 0.0707, 0.2163, 0.2498], ["Ta", 0.8555, 0.7254, 0.7824], ["O", 0.4694, 0.2791, 0.7778], ["O", 0.2353, 0.3271, 0.7507], ["O", 0.7373, 0.5767, 0.734], ["O", 0.9835, 0.6856, 0.813], ["O", 0.1625, 0.4656, 0.553], ["O", 0.3669, 0.5839, 0.3783], ["O", 0.7197, 0.1878, 0.4824], ["O", 0.1783, 0.7744, 0.7332], ["Sc", 0.4639, 0.988, 0.3808], ["O", 0.6129, 0.7177, 0.7401], ["H", 0.3799, 0.034, 0.2779], ["H", 0.317, 0.7906, 0.2075], ["H", 0.0285, 0.2714, 0.2386], ["H", 0.7771, 0.3272, 0.2273], ["H", 0.604, 0.0939, 0.8629], ["H", 0.0788, 0.6014, 0.905], ["H", 0.4269, 0.7418, 0.9062], ["H", 0.1544, 0.2375, 0.8955]]}, "definitions": "The barrier for holes is the channel's valence edge less the insulator's, and that for electrons is the insulator's conduction edge less the channel's. By our own rule, the glass's valence edge passes over one filled level for every 20 anions, which in oxides usually puts it 0.2 to 0.7 eV under the highest, and with nitrogen can put it further. Its conduction edge passes over up to as many empty levels that are spread over fewer than ten atoms.", "run_times": ["r²SCAN and HSE06 on the channel in our DFT code, 2 runs (3 to 12 atoms): 8 to 30 s each on 16 vCPUs (AMD EPYC, Intel Xeon).", "melt, quench and vibrations of the glass with PET-MAD, 6 runs (99 atoms): 2,067 to 2,148 s each on 4 vCPUs (AMD EPYC).", "r²SCAN relaxation of the glass in our DFT code, 6 runs (99 atoms): 135 to 538 s each on 16 vCPUs (AMD EPYC, Intel Xeon).", "levels of the glass in our DFT code, once with HSE06 and twice with dielectric-dependent PBE0, 6 runs (99 atoms): 218 to 419 s each on 16 vCPUs (AMD EPYC).", "melt and quench of the film with PET-MAD, 16 runs (124 atoms): 1,950 to 2,430 s each on 4 vCPUs (AMD EPYC).", "relaxation of the sheet on the film with PET-MAD and D3, 16 runs (160 atoms): 234 to 647 s each on 4 vCPUs (AMD EPYC, Intel Xeon).", "r²SCAN+rVV10 relaxation of the stack in our DFT code, 16 runs (160 atoms): 65 to 120 s each on 16 vCPUs (AMD EPYC, Intel Xeon)."]}